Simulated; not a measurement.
{"formula": "HfZr3N2", "space_group": "P-3m1", "property": "orbital make-up of the electronic states", "method": {"name": "r²SCAN, with Löwdin's projections of the states", "program": "our DFT code", "known_error": "In our tests on 61 crystals, our DFT code and VASP agreed within 0.05 eV on a centre and 1 point on a share nine times in ten, but another choice of orbitals often changes a share by 10 to 60% of itself, and typically moves a centre by 0.1 eV, or by 0.3 for an early metal's d and 0.7 for a metal's p."}, "notes": ["Our DFT code projects the states on free atoms' orbitals, made orthogonal by Löwdin's method, and our own script averages over energy, so counts and shares are approximate.", "A shell's centre is the mean energy of the middle 80% of its filled states, over all its element's atoms, and its marks are the means around their 10% and 90% points. Its count includes its share of the bonds, so a formally empty shell has one too.", "What a shell has below the lowest energy that is counted, as in the 2s bands of N, O and F, is left out, so its count can be short.", "Energies are from the Fermi level, and states are counted down to −12 eV. A shell may have gaps between its marks, so its centre is a mean and needn't be a level. Weight in a distant band can pull a mark far out, and the centre too.", "Densities of states are of both spins, and are converged to about 5%, except beside narrow peaks and in dips. Those at the Fermi level are averaged over about 0.1 eV, so beside a steep edge they take in its tail.", "The rest of the states lies in shells that aren't named, such as most elements' outer s, or in no orbital, as between the atoms. Most metals' empty p shells aren't projected on, so their neighbours' counts and shares take in part of that weight.", "These states are calculated without spin–orbit coupling, which would split Hf 5d."], "caution": "The crystal's structure or ground state is in some doubt; see the notes after the results.", "values": {"filled_shells": {"Hf 5d": {"electrons_per_atom": 2.6, "centre_eV": -2.18, "lower_mark_eV": -5.5, "upper_mark_eV": -0.3}, "Zr 4d": {"electrons_per_atom": 2.7, "centre_eV": -2.07, "lower_mark_eV": -5.4, "upper_mark_eV": -0.3}, "N 2p": {"electrons_per_atom": 4.1, "centre_eV": -5.01, "lower_mark_eV": -6.0, "upper_mark_eV": -3.6}}, "states_at_the_fermi_level_per_eV_per_atom": 0.68, "mean_states_per_eV_per_atom_in_ranges_from_the_fermi_level": {"−1.5 to 0 eV": 0.8, "−0.3 to 0 eV": 0.71, "0 to 0.3 eV": 0.62, "0 to 1.5 eV": 0.4}, "shares_at_the_fermi_level_percent": {"Zr 4d": 62, "Hf 5d": 21, "N 2p": 6, "the rest": 12}, "states_at_the_fermi_level_per_eV_per_atom_of_its_element": {"Hf 5d": 0.87, "Zr 4d": 0.84, "N 2p": 0.12}}, "structure": {"cell": {"a": 6.531, "c": 5.241}, "sites": [["Hf", "2d", "1/3", "2/3", 0.233], ["Zr", "6i", 0.1665, 0.8335, 0.7535], ["N", "1a", 0, 0, 0], ["N", "3e", 0.5, 0, 0]], "relaxed_in": "r²SCAN", "starting_structure": "a calculated one from the Alexandria database"}, "ground_state": {"method": "r²SCAN", "program": "our DFT code", "energy_above_hull_meV_per_atom": 29, "magnetic_order": "ferromagnetic", "kind_of_order_is_decided_in_this_method": false}, "notes_on_the_results": {"notes": ["Within 1.5 eV of the Fermi level the density of states, per eV and atom and averaged over about 0.1 eV, is highest (1.09) at −0.95 eV. It stays above half of that from −2.03 to +0.23 eV, which reaches beyond those 1.5 eV. Within 1.5 eV of the Fermi level it is lowest (0.22) at +0.70 eV.", "The remaining notes are on the crystal's structure and ground state.", "The magnetic order is undecided, since the lowest states are too close to rank with confidence. DFT often gives a metal weak moments that the real one lacks, so this one's may not be real."]}, "run_times": {"this_property": ["Our DFT code, r²SCAN single point with density of states, 2 runs (12 atoms, 1,872-point k-mesh for the density of states, spin-polarised): 61 s (7×7×7 k-mesh) and 74 s (10×10×10 k-mesh) on 16 vCPUs (AMD EPYC)."]}}